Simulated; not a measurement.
{"formula": "SrAs3", "space_group": "C2/m", "property": "Seebeck coefficient against doping and temperature", "of": {"carriers": "holes"}, "method": {"name": "Boltzmann equation at a constant relaxation time, on r²SCAN's bands with spin–orbit coupling and without rVV10", "program": "The DFT code and BoltzTraP2 26.3.1", "known_error": "In our tests on six undoped semimetals at 300 K, it had the wrong sign in four, and missed the measured coefficients by 9 to 177 μV/K. In later tests with the DFT code on ScAs and WSi₂, whose bands overlap by over 1 eV, it had the right signs, and missed their small coefficients by up to 7 μV/K. Our only test on a doped crystal whose bands overlap by over 0.1 eV in r²SCAN was Cu₃SbSe₄, which is really a semiconductor, and there it missed measured coefficients by up to 340 μV/K."}, "notes": ["BoltzTraP2 interpolated the bands from 691 k-points that symmetry leaves distinct, and misses further points near the edges by about 1 meV.", "Each mass is that of one parabolic band with as many holes and the same conductivity or Seebeck coefficient. Those are of the holes alone, and count the undoped crystal's own among them.", "While one sign of carrier conducts, the coefficient depends on how the relaxation time changes with energy, and not on its length. The second set of values has scattering in proportion to the density of states, which in doped crystals missed measurements by more, nearly always falling short, and sometimes had the wrong sign. Among undoped semimetals it had the measured sign in CoSi, NbP, NbAs, TaAs and ScAs, but on r²SCAN's bands not in Fe₂VAl.", "Doping only moves the Fermi level in the static crystal's bands, which is crude at 10²¹ per cm³. Phonon drag and polarons are left out, and whether the crystal can be so doped or so heated isn't calculated."], "caution": "Some of these results are doubtful; see the notes after them.", "structure": {"cell": {"a": 9.61, "b": 7.674, "c": 5.88, "beta": 112.77}, "sites": [["Sr", "4i", 0.1634, 0, 0.3344], ["As", "4i", 0.4962, 0, 0.7873], ["As", "8j", 0.1387, 0.2324, 0.8059]], "relaxed_in": "r²SCAN+rVV10", "starting_structure": "a calculated one from the Materials Project"}, "values": {"net_doping_per_cm3": [1e+18, 1e+19, 1e+20, 1e+21], "seebeck_coefficient_microvolt_per_K": {"300 K": [17, 18, 29, 12], "600 K": [7, 9, 30, 24], "900 K": [-7, -5, 17, 35]}, "seebeck_coefficient_with_scattering_by_density_of_states_microvolt_per_K": {"300 K": [7, 9, 25, 4], "600 K": [13, 15, 30, 8], "900 K": [19, 20, 30, 12]}, "seebeck_coefficient_by_axis_microvolt_per_K": {"best conducting": {"300 K": [30, 32, 37, 11], "600 K": [31, 33, 48, 23], "900 K": [22, 25, 42, 34]}, "second": {"300 K": [-12, -10, 13, 15], "600 K": [-29, -26, 7, 30], "900 K": [-43, -39, -5, 43]}, "third": {"300 K": [9, 10, 12, 6], "600 K": [-33, -32, -26, 9], "900 K": [-73, -73, -75, 14]}}, "conductivity_over_relaxation_time_1e18_per_ohm_m_s": {"300 K": [18, 18, 20, 58], "600 K": [21, 21, 23, 57], "900 K": [26, 26, 27, 56]}, "conductivity_over_relaxation_time_by_axis_1e18_per_ohm_m_s": {"best conducting": {"300 K": [33, 33, 40, 130], "600 K": [39, 40, 45, 120], "900 K": [48, 48, 52, 120]}, "second": {"300 K": [14, 14, 14, 43], "600 K": [17, 17, 17, 43], "900 K": [21, 21, 20, 42]}, "third": {"300 K": [6.1, 6.2, 6.8, 5.0], "600 K": [7.9, 7.9, 7.6, 5.3], "900 K": [10, 10, 9.4, 5.9]}}, "undoped_seebeck_coefficient_microvolt_per_K": {"300 K": 16, "600 K": 7, "900 K": -7}, "undoped_seebeck_coefficient_with_scattering_by_density_of_states_microvolt_per_K": {"300 K": 7, "600 K": 13, "900 K": 19}, "undoped_seebeck_coefficient_by_axis_microvolt_per_K": {"best conducting": {"300 K": 30, "600 K": 30, "900 K": 22}, "second": {"300 K": -12, "600 K": -29, "900 K": -43}, "third": {"300 K": 8, "600 K": -34, "900 K": -73}}, "undoped_conductivity_over_relaxation_time_1e18_per_ohm_m_s": {"300 K": 18, "600 K": 21, "900 K": 26}, "undoped_conductivity_over_relaxation_time_by_axis_1e18_per_ohm_m_s": {"best conducting": {"300 K": 33, "600 K": 39, "900 K": 48}, "second": {"300 K": 14, "600 K": 17, "900 K": 21}, "third": {"300 K": 6.1, "600 K": 7.9, "900 K": 10}}, "undoped_carriers_of_each_sign_per_cm3": {"300 K": 8.4e+19, "600 K": 1.1e+20, "900 K": 1.6e+20}, "fermi_level_below_the_valence_band_top_eV": {"300 K": [0.1, 0.11, 0.14, 0.49], "600 K": [0.1, 0.11, 0.14, 0.48], "900 K": [0.11, 0.11, 0.15, 0.47]}, "conductivity_mass_in_electron_masses": {"300 K": [0.25, 0.26, 0.27, 0.49], "600 K": [0.29, 0.29, 0.3, 0.5], "900 K": [0.32, 0.32, 0.33, 0.51]}, "seebeck_mass_in_electron_masses": {"300 K": [0.73, 0.73, 0.69, 0.4], "600 K": [0.66, 0.66, 0.64, 0.41], "900 K": [0.61, 0.61, 0.59, 0.42]}, "highest_power_factor_over_relaxation_time_1e10_W_per_m_K2_s": {"300 K": 2.4, "600 K": 6.7, "900 K": 9.7}, "doping_at_that_power_factor_per_cm3": {"300 K": 3e+20, "600 K": 4e+20, "900 K": 6e+20}, "seebeck_coefficient_at_that_power_factor_microvolt_per_K": {"300 K": 28, "600 K": 44, "900 K": 48}, "overlap_of_these_bands_eV": 0.23}, "ground_state": {"method": "r²SCAN+rVV10", "program": "dft", "energy_above_hull_meV_per_atom": 0, "magnetic_order": "none"}, "notes_on_the_results": {"notes": ["The undoped crystal's own electrons and holes change the coefficient by 10 μV/K or more up to 10²⁰ per cm³ at 300 K, up to 10²⁰ at 600 K and up to 10²⁰ at 900 K, and the second set's often at heavier doping and lower temperature too. Those values, of which some even have their sign reversed, hang on the overlap, and on giving electrons and holes the same relaxation time. r²SCAN can close a real gap.", "The bands have an overlap of 0.23 eV, against an overlap of 0.24 eV without spin–orbit coupling. A narrow gap or an overlap can change much with the method, and these results with it.", "Within 0.3 eV of their top, the valence bands have maxima at a point near k = (0, 0, 0.39) (2 valleys). Here k is in the reciprocal axes of the conventional cell. Valleys with a barrier of under 15 meV between them count as one.", "If the real crystal has a gap, even HSE06 may leave it too narrow or closed, since the structure was relaxed without one, which can move the bonds that set it.", "The undoped values hang on the overlap, and the coefficient above all on the assumption that electrons and holes have the same relaxation time. At 900 K the two sets disagree even in its sign, so the bands alone don't settle it.", "The values without an axis are for grains of all orientations side by side. In so low a symmetry the axes are the conductivity's principal ones, which are found anew at each doping and temperature. It can conduct under 5% as well along the third as it does at best, so the coefficient there is of little use, and a few carriers of the other sign can set it.", "The highest power factor is sought among the dopings of 10¹⁷ to 10²¹ per cm³ that give the coefficient the carriers' own sign, and leave the Fermi level within 0.5 eV of the overlap. At 300, 600 and 900 K its coefficient is under 100 μV/K in size, so the carriers' own conduction of heat would leave a poor thermoelectric."]}, "run_times": {"this_property": ["r²SCAN single point (8 atoms, 48 k-points): 7 s on 4 vCPUs (AMD EPYC).", "r²SCAN single point (8 atoms, 500 k-points): 12 s on 16 vCPUs (AMD EPYC).", "r²SCAN single point with band energies (8 atoms, 245 k-points, bands at 310 k-points): 18 s on 16 vCPUs (AMD EPYC).", "r²SCAN single point with band energies, 2 runs (8 atoms, 245 k-points): 17 s (bands at 10 k-points) and 18 s (bands at 24 k-points) on 4 vCPUs (AMD EPYC).", "r²SCAN+SOC single point with band energies, 4 runs (8 atoms, 288 k-points): from 31 s (bands at 60 k-points) to 62 s (bands at 261 k-points) on 16 vCPUs (AMD EPYC), summing to 3.2 min.", "BoltzTraP2, band interpolation and Boltzmann transport (8 atoms, 6 bands, 691 irreducible k-points): 29 s on 4 vCPUs (Intel Xeon).", "BoltzTraP2, band interpolation and search for valleys (8 atoms, 6 bands, 691 irreducible k-points): 25 s on 4 vCPUs (Intel Xeon).", "Together these used 66 vCPU-minutes."]}}